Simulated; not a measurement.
{"series": "Xe through openings in graphene", "what_changes": "the opening", "about": "These values are gathered from the members' own records, and the series may have further members that aren't given here. A pair of members is compared in the methods that have both. The methods disagree on it if two put it in opposite orders, each by more than any stated margin, and it's otherwise too close to tell if one is within that margin. Signs are counted likewise. A percentage is null where the mean size is within the margin. Agreement between methods doesn't show that they're right.", "quantities": [{"quantity": "the highest saddle on the lowest way through that was found, over the free gas and the empty sheet (negative where it's no barrier to a molecule that comes from the gas), in eV", "methods_and_checks": ["Plane-wave PAW DFT in VASP 6.6.1, on a neutral, free-standing sheet. r²SCAN+rVV10 (in TaS₂ and NbS₂, rev-vdW-DF2) relaxed the minima and paths, which the learned potential PET-MAD-S 1.6 proposed, and the other functionals are single points at its structures. Energies are static, with no zero-point terms. This kind missed four of its five marks against measurements, in r²SCAN+rVV10, one of them only for want of two rates. The barriers out of bilayer silica's cage for Ar, Kr and Xe are 1% under, 11% over and 22% over those that we infer from release temperatures on Ru (Zhong et al., Adv. Funct. Mater. 29, 1806583), so their rise from Ar to Xe is 57% too steep. Ten wells on graphene are 19% deeper in all than values scaled from graphite's, and neon's twice as deep. Three wells' heights are within 4%. Of twelve measured limits on rates through perfect sheets, ten are met, and for two we have no rate. We found no measured barrier for a known vacancy, boundary or hole, so those are unchecked. The search can miss a lower path or minimum. Eight random cases were searched again, harder and from another seed: seven gave the same within 2 meV, and one a top 16% higher. In cells 1.8 times as large, three cases on graphene and h-BN had tops and wells within 7%. The other functionals are at the main one's lattice constant, so part of their spread is strain. In graphene and h-BN, RPBE gains about 0.8 eV for each Å by which the sheet's bonds lengthen in all, which can be most of a low barrier, and rev-vdW-DF2 a third of that. On the chalcogenides that turns the relaxations' noise into up to 0.01 eV, or all of helium's well. "], "members": [{"member": "no defect", "r²SCAN+rVV10": 20.22, "HSE06+D3(BJ)": 20.86, "rev-vdW-DF2": 19.12, "RPBE+D3(0)": 19.05}, {"member": "a six-atom hole (one ring)", "note": "At the top the sheet's bonds are 0.08 Å shorter in all than when it is empty. By a fit across our cases, that alone raises RPBE+D3(0)'s value by about 0.1 eV, as the sheet isn't at its own lattice constant, so the spread here isn't that of the fully relaxed methods.", "r²SCAN+rVV10": 0.36, "HSE06+D3(BJ)": 0.32, "rev-vdW-DF2": 0.16, "RPBE+D3(0)": 0.48}, {"member": "a six-atom hole (one ring) whose 6 rim atoms are replaced by N", "r²SCAN+rVV10": 2.1, "HSE06+D3(BJ)": 1.97, "rev-vdW-DF2": 2.04, "RPBE+D3(0)": 2.45}, {"member": "a six-atom hole (one ring) whose 6 rim atoms are replaced by O", "note": "At the top the sheet's bonds are 0.30 Å shorter in all than when it is empty. By a fit across our cases, that alone raises RPBE+D3(0)'s value by about 0.2 eV, as the sheet isn't at its own lattice constant, so the spread here isn't that of the fully relaxed methods.", "r²SCAN+rVV10": 1.44, "HSE06+D3(BJ)": 1.35, "rev-vdW-DF2": 1.49, "RPBE+D3(0)": 1.86}, {"member": "a six-atom hole (one ring) whose 6 rim atoms each carry one H", "r²SCAN+rVV10": 4.2, "HSE06+D3(BJ)": 4.23, "rev-vdW-DF2": 3.88, "RPBE+D3(0)": 3.82}, {"member": "a ten-atom hole (two fused rings) whose 8 rim atoms each carry one H", "note": "At the top the sheet's bonds are 0.64 Å longer in all than when it is empty. By a fit across our cases, that alone lowers RPBE+D3(0)'s value by about 0.5 eV, as the sheet isn't at its own lattice constant, so the spread here isn't that of the fully relaxed methods.", "r²SCAN+rVV10": 0.73, "HSE06+D3(BJ)": 0.81, "rev-vdW-DF2": 0.59, "RPBE+D3(0)": 0.32}, {"member": "a 16-atom hole (four rings, fused as in pyrene) whose 10 rim atoms are replaced by O", "note": "In r²SCAN+rVV10 the path's images show no hump of over 0.02 eV, so no saddle was climbed."}, {"member": "a 16-atom hole (four rings, fused as in pyrene) whose 10 rim atoms each carry one F", "r²SCAN+rVV10": 0.142, "HSE06+D3(BJ)": 0.185, "rev-vdW-DF2": 0.187, "RPBE+D3(0)": 0.32}], "agreement": {"margin": 0.05, "all methods": {"on_each_member's_sign": {"agree": 7, "disagree": 0}, "on_each_pair's_order": {"agree": 18, "disagree": 1, "too_close_to_tell": 2}}, "HSE06+D3(BJ) against r²SCAN+rVV10": {"on_each_member's_sign": {"agree": 7, "disagree": 0}, "on_each_pair's_order": {"agree": 21, "disagree": 0}, "mean_difference": 0.0761, "mean_absolute_difference_as_percent_of_the_mean_size": 3.6, "mean_absolute_difference_in_changes_between_members_as_percent_of_their_mean_size": 3.9}, "rev-vdW-DF2 against r²SCAN+rVV10": {"on_each_member's_sign": {"agree": 7, "disagree": 0}, "on_each_pair's_order": {"agree": 20, "disagree": 0, "too_close_to_tell": 1}, "mean_difference": -0.246, "mean_absolute_difference_as_percent_of_the_mean_size": 6.6, "mean_absolute_difference_in_changes_between_members_as_percent_of_their_mean_size": 6.2}, "RPBE+D3(0) against r²SCAN+rVV10": {"on_each_member's_sign": {"agree": 7, "disagree": 0}, "on_each_pair's_order": {"agree": 19, "disagree": 1, "too_close_to_tell": 1}, "mean_difference": -0.127, "mean_absolute_difference_as_percent_of_the_mean_size": 10.4, "mean_absolute_difference_in_changes_between_members_as_percent_of_their_mean_size": 9.9}}}, {"quantity": "the lowest unbonded minimum that was found at the opening before any hump of the way through, from above, over the free gas and the empty sheet (negative where it binds), in eV", "methods_and_checks": ["Plane-wave PAW DFT in VASP 6.6.1, on a neutral, free-standing sheet. r²SCAN+rVV10 (in TaS₂ and NbS₂, rev-vdW-DF2) relaxed the minima and paths, which the learned potential PET-MAD-S 1.6 proposed, and the other functionals are single points at its structures. Energies are static, with no zero-point terms. This kind missed four of its five marks against measurements, in r²SCAN+rVV10, one of them only for want of two rates. The barriers out of bilayer silica's cage for Ar, Kr and Xe are 1% under, 11% over and 22% over those that we infer from release temperatures on Ru (Zhong et al., Adv. Funct. Mater. 29, 1806583), so their rise from Ar to Xe is 57% too steep. Ten wells on graphene are 19% deeper in all than values scaled from graphite's, and neon's twice as deep. Three wells' heights are within 4%. Of twelve measured limits on rates through perfect sheets, ten are met, and for two we have no rate. We found no measured barrier for a known vacancy, boundary or hole, so those are unchecked. The search can miss a lower path or minimum. Eight random cases were searched again, harder and from another seed: seven gave the same within 2 meV, and one a top 16% higher. In cells 1.8 times as large, three cases on graphene and h-BN had tops and wells within 7%. The other functionals are at the main one's lattice constant, so part of their spread is strain. In graphene and h-BN, RPBE gains about 0.8 eV for each Å by which the sheet's bonds lengthen in all, which can be most of a low barrier, and rev-vdW-DF2 a third of that. On the chalcogenides that turns the relaxations' noise into up to 0.01 eV, or all of helium's well. "], "members": [{"member": "no defect", "r²SCAN+rVV10": -0.154, "HSE06+D3(BJ)": -0.196, "rev-vdW-DF2": -0.152, "RPBE+D3(0)": -0.145}, {"member": "a six-atom hole (one ring)", "r²SCAN+rVV10": -0.195, "HSE06+D3(BJ)": -0.242, "rev-vdW-DF2": -0.168, "RPBE+D3(0)": -0.153}, {"member": "a six-atom hole (one ring) whose 6 rim atoms are replaced by N", "r²SCAN+rVV10": -0.246, "HSE06+D3(BJ)": -0.272, "rev-vdW-DF2": -0.228, "RPBE+D3(0)": -0.196}, {"member": "a six-atom hole (one ring) whose 6 rim atoms are replaced by O", "r²SCAN+rVV10": -0.181, "HSE06+D3(BJ)": -0.209, "rev-vdW-DF2": -0.172, "RPBE+D3(0)": -0.148}, {"member": "a six-atom hole (one ring) whose 6 rim atoms each carry one H", "r²SCAN+rVV10": -0.208, "HSE06+D3(BJ)": -0.235, "rev-vdW-DF2": -0.179, "RPBE+D3(0)": -0.182}, {"member": "a ten-atom hole (two fused rings) whose 8 rim atoms each carry one H", "r²SCAN+rVV10": -0.185, "HSE06+D3(BJ)": -0.219, "rev-vdW-DF2": -0.163, "RPBE+D3(0)": -0.176}, {"member": "a 16-atom hole (four rings, fused as in pyrene) whose 10 rim atoms are replaced by O", "r²SCAN+rVV10": -0.145, "HSE06+D3(BJ)": -0.181, "rev-vdW-DF2": -0.141, "RPBE+D3(0)": -0.15}, {"member": "a 16-atom hole (four rings, fused as in pyrene) whose 10 rim atoms each carry one F", "r²SCAN+rVV10": -0.16, "HSE06+D3(BJ)": -0.165, "rev-vdW-DF2": -0.139, "RPBE+D3(0)": -0.104}], "agreement": {"margin": 0.02, "all methods": {"on_each_member's_sign": {"agree": 8, "disagree": 0}, "on_each_pair's_order": {"agree": 12, "disagree": 1, "too_close_to_tell": 15}}, "HSE06+D3(BJ) against r²SCAN+rVV10": {"on_each_member's_sign": {"agree": 8, "disagree": 0}, "on_each_pair's_order": {"agree": 19, "disagree": 0, "too_close_to_tell": 9}, "mean_difference": -0.0306, "mean_absolute_difference_as_percent_of_the_mean_size": 16.6, "mean_absolute_difference_in_changes_between_members_as_percent_of_their_mean_size": 37.5}, "rev-vdW-DF2 against r²SCAN+rVV10": {"on_each_member's_sign": {"agree": 8, "disagree": 0}, "on_each_pair's_order": {"agree": 16, "disagree": 0, "too_close_to_tell": 12}, "mean_difference": 0.0165, "mean_absolute_difference_as_percent_of_the_mean_size": 9.0, "mean_absolute_difference_in_changes_between_members_as_percent_of_their_mean_size": 31.9}, "RPBE+D3(0) against r²SCAN+rVV10": {"on_each_member's_sign": {"agree": 8, "disagree": 0}, "on_each_pair's_order": {"agree": 14, "disagree": 0, "too_close_to_tell": 14}, "mean_difference": 0.0275, "mean_absolute_difference_as_percent_of_the_mean_size": 15.6, "mean_absolute_difference_in_changes_between_members_as_percent_of_their_mean_size": 68.0}}}]}